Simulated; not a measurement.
{"formula": "CaMnO2", "space_group": "R-3m", "property": "magnetocrystalline anisotropy and orbital moments", "method": {"name": "r²SCAN with spin–orbit coupling, in the projected form, by second variation", "program": "dft", "known_error": "On insulators with first-row d³ or high-spin d⁵ ions in our tests, it missed the measured anisotropy by up to 0.35 meV per magnetic atom. On eight of those in the DFT code, second variation missed by up to 0.13 meV, which was half of that crystal's measured value, and gave the wrong sign for one with a tiny anisotropy. r²SCAN has no unique form for spins that can tilt. On 60 random magnets with small cells, in the DFT code but with older PAW data and coarser k-meshes, the spin–orbit part in its multicollinear form, which we trust less, differed from the projected form's by a median of 21%, and had the other sign for 6. In the projected form, second variation came within 10% of self-consistent runs for 56 of the 58 of those that had both."}, "notes": ["These values belong to the calculated collinear order, which may well not be the real one, and another order would have others.", "The anisotropy is for 0 K, and includes the dipolar energy. We haven't tested the orbital moments against measurements.", "The remaining notes are on the crystal's structure and ground state.", "In our tests on oxides of divalent Mn or Ni, the gap in r²SCAN with a U was mostly too narrow, by up to 1.8 eV.", "r²SCAN+U can choose the wrong magnetic order, or give one to a crystal that really has none."], "caution": "The crystal's structure or ground state is in some doubt; see the notes after the results.", "structure": {"cell": {"a": 3.277, "c": 15.836}, "sites": [["Ca", "3a", 0, 0, 0], ["Mn", "3b", 0, 0, 0.5], ["O", "6c", 0, 0, 0.2457]], "relaxed_in": "r²SCAN+U (U = 1.7 eV on Mn)", "starting_structure": "a calculated one from the Materials Project"}, "values": {"anisotropy_constant_MJ_per_m3": 0.075, "anisotropy_energy_meV_per_magnetic_atom": 0.023, "easy_axis": "[0.50 1 −0.03]", "hard_axis": "a", "direction_is_clear_of_the_known_error": false, "orbital_moments_μB": {"spins along [0.50 1 −0.03]": {"Mn": 0.002}, "spins along [122]": {"Mn": 0.002}}}, "ground_state": {"method": "r²SCAN+U", "program": "dft", "energy_above_hull_meV_per_atom": 23, "magnetic_order": "antiferromagnetic"}, "notes_on_the_results": {"notes": ["In the calculated order, spins are opposed in 2/3 of the Mn–Mn pairs at 3.28 Å. The real crystal's pattern can be another.", "Spin–orbit coupling is added to the collinear state by second variation. In r²SCAN the spin moments within atomic spheres are Mn ±4.26, O ±0.04 μB. This calculation leaves out the U, so its moments and gap differ from the ground state's. Without spin–orbit coupling, and on a rough k-mesh, the gap is about 2.6 eV.", "The easiest direction comes out as [0.50 1 −0.03]. Spins along [122] cost 0.0230 meV per magnetic atom more, and along a, the hardest, 0.0904. The barrier between the first two is K = 0.075 MJ/m³. K is less than semilocal functionals usually miss by in an insulator, so which direction is easier isn't settled. The order has less symmetry than the crystal, and this is for the domain whose spins are reversed by the shortest step along [241] and kept by that along [2 −2 1].", "In meV per magnetic atom, the energy along [122] less that along [0.50 1 −0.03] is made of +0.0144 from spin–orbit coupling in second variation and +0.0085 from the dipolar fields between the atoms (without a sample's shape). Half the change in each element's spin–orbit energy is Ca −0.0003, Mn +0.0153, O −0.0002. That splits what two elements cause together equally between them, and would add up to the first part if second order were exact.", "Orbital moments are means over a site's atoms, projected on orthogonalised (Löwdin) atomic orbitals, in second variation, and positive where parallel to the atom's spin.", "The dipolar part is summed over the spin density of the run without spin–orbit coupling. It leaves out each atom's field on itself, taking an atom to be all the points that lie nearest to it. With touching spheres as the atoms, it would be +0.0060 meV per magnetic atom, in place of +0.0085.", "In its projected form, r²SCAN sees the spin density only along the direction that is being tested, so a tilt of the spins away from that direction has no exchange field.", "The finest k-mesh has 384 points, with a smearing of 0.05 eV. The directions are compared by their free energies at that smearing. The PAW data and the cutoff, of 594 eV, are the defaults of the DFT code.", "The remaining notes are on the crystal's structure and ground state.", "In its magnetic order, a distortion shifts atoms by up to 0.02 Å, which is averaged out in the structure that is given."]}, "run_times": {"this_property": ["r²SCAN single point (16 atoms, 48 k-points, spin-polarised): 16 s on 4 vCPUs (Intel Xeon).", "NumPy and SciPy, dipolar sum over the spin density: 8 s on 4 vCPUs (Intel Xeon).", "r²SCAN single point with force-theorem magnetic anisotropy, continued from the converged state (16 atoms, 48 k-points, 384-point k-mesh for the non-self-consistent bands, spin-polarised): 3.4 min on 4 vCPUs (Intel Xeon).", "Together these used 15 vCPU-minutes."]}}